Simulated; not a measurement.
{"formula": "InIr2O6", "space_group": "P2_1/m", "property": "band gap and magnetic moments under pressure", "method": {"name": "r²SCAN, from cells of slightly less and more volume with the shape and atoms relaxed, at 0 K", "program": "dft", "known_error": "In our tests of r²SCAN on nine mostly stiff crystals without moments, the gap's dE/d ln V was on average 1.0 eV from the measured one and its dE/dP 7 meV per GPa, though a soft crystal's error per GPa can be many times that, and those tests say nothing of a magnet's slopes."}, "notes": ["The remaining notes are on the crystal's structure and ground state.", "The ground state's band edges weren't searched for again with spin–orbit coupling, so its gap with that may be too wide. The ground state's two gaps alone don't show whether spin–orbit coupling has inverted the bands.", "The gap of an oxide of Zn, Cd, In or tetravalent Sn in r²SCAN is often half the real one.", "r²SCAN can choose the wrong magnetic order, or give one to a crystal that really has none."], "caution": "Some of these results are doubtful; see the notes after them.", "values": {"gap_slope_with_pressure_meV_per_GPa": -4.0, "gap_slope_with_log_volume_eV": 0.76, "least_direct_gap_slope_with_log_volume_eV": 0.76, "log_moment_slope_with_log_volume": 0.84, "hydrostatic_bulk_modulus_GPa": 189}, "structure": {"cell": {"a": 4.738, "b": 8.922, "c": 4.893, "beta": 90.66}, "sites": [["In", "2e", 0.0108, 0.25, 0.2085], ["Ir", "4f", 0.4977, 0.0781, 0.7201], ["O", "2e", 0.2744, 0.25, 0.5684], ["O", "2e", 0.7132, 0.25, 0.8717], ["O", "4f", 0.2382, 0.5794, 0.5864], ["O", "4f", 0.2855, 0.077, 0.0597]], "relaxed_in": "r²SCAN", "starting_structure": "a calculated one from the Alexandria database"}, "ground_state": {"method": "r²SCAN", "program": "dft", "energy_above_hull_meV_per_atom": 88, "band_gap_eV": 0.11, "band_gap_with_spin_orbit_eV": 0.1, "magnetic_order": "antiferromagnetic"}, "notes_on_the_results": {"notes": ["With 1% less and more volume (steps of 0.01 in ln V), and the shape and atoms relaxed, in the same magnetic order, the pressure changes by +1.94 and −1.84 GPa, which is a bulk modulus of 189 GPa. Each 1% of volume changes a by 0.62%, b by 0.17% and c by 0.21%, and the angles too.", "The r²SCAN gap changes by −8 meV when squeezed and by +7 meV when stretched, so dE/d ln V is 0.76 eV and dE/dP is −4.0 meV per GPa.", "The gap stays direct, so the least direct gap has nearly the same slope.", "The integral of the spin density's size, which is 0.11 μB per atom, changes by −0.85% when squeezed and by +0.83% when stretched, so d ln m/d ln V is 0.84.", "A slope of under 1 eV in the volume is within the method's error, so even its sign is unsure.", "Spin–orbit coupling may invert the bands, and these values, which leave it out, could then be far off.", "The remaining notes are on the crystal's structure and ground state.", "The crystal's relaxation began in space group P-31m with 9 atoms in the primitive cell, and didn't keep that symmetry.", "The pattern of the opposed spins is in doubt, since the order that was lowest in rougher runs seems to lack a change of structure by which the ground state gained.", "Against the structure on which the magnetic orders were first compared, the lowest one's relaxation strains the crystal by up to 2.8% and shifts atoms by up to 0.21 Å."]}, "run_times": {"this_property": ["r²SCAN relaxation in a fixed cell, 7 runs (36 atoms, 96 k-points, spin-polarised): from 35 s (1 step) to 1.9 min (8 steps) on 16 vCPUs (AMD EPYC), summing to 9.2 min.", "r²SCAN single point with band energies, 3 runs (36 atoms, 96 k-points, spin-polarised): from 57 s (bands at 86 k-points) to 72 s (bands at 123 k-points) on 16 vCPUs (AMD EPYC), summing to 3.1 min.", "Together these used 3.3 vCPU-hours."]}}